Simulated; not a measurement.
{"formula": "NiPt", "space_group": "Pm", "property": "magnetic ground state among collinear orders", "method": {"name": "r²SCAN", "program": "dft", "known_error": "On metals of V to Ni other than oxides and halides in our tests, it told rightly whether a magnet has a net moment or is an antiferromagnet in 82 of 96, made strong magnets' net moments 14% too large on average, and gave moments to 13 of 22 that have no magnetic order. Its competing phases and elements may have used any of our builds. Put on one zero, their energies agreed within 0.13 meV per atom in nine of ten, but about one magnetic run in fifty ended in another state."}, "notes": ["The moments are spins alone, and a site's is that within a sphere whose radius is about 0.4 of its atom's shortest bond.", "A label such as Ni1 counts that element's sites, in the structure's order.", "The values with spin–orbit coupling rest on a further run, with no atom moved and the spins started along c. All the others leave it out.", "Moments that are too large can reverse the polarisation's sign, as they do in iron.", "In our tests r²SCAN made most magnetic metals' net moments too large, a few by over half. A weak moment can be several times too large, and even a large one may not be real."], "caution": "Some of these results are doubtful; see the notes after them.", "structure": {"cell": {"a": 7.891, "b": 2.706, "c": 7.935, "beta": 109.61}, "sites": [["Ni", "1a", 0, 0, 0], ["Ni", "1a", 0.0003, 0, 0.3347], ["Ni", "1a", 0.4882, 0, 0.5057], ["Ni", "1a", 0.4991, 0, 0.8295], ["Ni", "1b", 0.257, 0.5, 0.5924], ["Ni", "1b", 0.757, 0.5, 0.4198], ["Pt", "1a", 0.5113, 0, 0.186], ["Pt", "1a", 0.9999, 0, 0.6535], ["Pt", "1b", 0.2418, 0.5, 0.2657], ["Pt", "1b", 0.255, 0.5, 0.916], ["Pt", "1b", 0.7331, 0.5, 0.7385], ["Pt", "1b", 0.7635, 0.5, 0.0888]], "relaxed_in": "r²SCAN", "starting_structure": "a calculated one from the Alexandria database"}, "values": {"magnetic_order": "ferromagnetic", "kind_of_order_is_decided_in_this_method": true, "net_moment_μB_per_formula_unit": 1.24, "magnetisation_T": 0.54, "site_moments_μB": {"Ni1": 0.93, "Ni2": 1.05, "Ni3": 1.03, "Ni4": 1.01, "Ni5": 1.05, "Ni6": 0.94, "Pt1": 0.26, "Pt2": 0.31, "Pt3": 0.35, "Pt4": 0.29, "Pt5": 0.36, "Pt6": 0.36}, "spin_polarisation_at_fermi_level_percent": -54, "with_spin_orbit": {"sizes_of_spin_moments_μB": {"Ni": {"from": 0.89, "to": 1.03}, "Pt": {"from": 0.22, "to": 0.34}}, "net_spin_moment_μB_per_formula_unit": 1.19}, "without_it_on_the_same_k_points": {"sizes_of_spin_moments_μB": {"Ni": {"from": 0.93, "to": 1.05}, "Pt": {"from": 0.24, "to": 0.35}}, "net_spin_moment_μB_per_formula_unit": 1.23}, "list_of_orders": [{"order": "parallel spins", "energy_meV_per_magnetic_atom": 0}, {"order": "spins opposed in none of the Ni3–Ni4 pairs at 2.54 Å, all of the Ni1–Ni2 pairs at 2.66 Å, none of the Ni3–Ni6 pairs at 2.79 Å and none of the Ni1–Ni4 pairs at 3.73 Å", "energy_meV_per_magnetic_atom": 16.6}, {"order": "spins opposed in none of the Ni3–Ni4 pairs at 2.54 Å, none of the Ni1–Ni2 pairs at 2.66 Å, all of the Ni3–Ni6 pairs at 2.79 Å and none of the Ni1–Ni4 pairs at 3.73 Å", "energy_meV_per_magnetic_atom": 16.8}, {"order": "spins opposed in all of the Ni3–Ni4 pairs at 2.54 Å, none of the Ni1–Ni2 pairs at 2.66 Å, none of the Ni3–Ni6 pairs at 2.79 Å and none of the Ni1–Ni4 pairs at 3.73 Å", "energy_meV_per_magnetic_atom": 47}]}, "measured": ["Measured on Ni0.5Pt0.5 (alloy, Fm-3m): saturation moment per atom 0.22 μB (average moment per atom).", "Measured on NiPt (disordered, Fm-3m): saturation moment per atom 0.25 μB (disordered, vibrating sample magnetometer)."], "ground_state": {"method": "r²SCAN", "program": "dft", "energy_above_hull_meV_per_atom": 37}, "notes_on_the_results": {"notes": ["By their coarse meshes of k-points, the list's energies can be several meV off.", "The polarisation is averaged over about 0.1 eV, and is negative since it favours the minority spin.", "The crystal lies 37 meV per atom above another structure of this formula, one from the Materials Project in space group P4/mmm.", "This is the lowest state found from 47 collinear starts. The list's distances and energies, per Ni, are from rougher runs with fewer k-points, on the structure relaxed from parallel spins. With the two compared states relaxed and with the full k-points, the best other state lies 16.0 meV per Ni higher. The list leaves out further states, from +22 up."]}}